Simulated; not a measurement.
{"material": "amorphous Ti₀.₆Al₀.₄O₁.₃₁N₀.₃₃ on monolayer MoS₂", "family": "amorphous insulators on monolayer channels", "design": {"channel": "MoS2", "host": "Ti", "guest": "Al", "share": 0.4, "nitrogen": 0.2}, "what": "one periodic stack of amorphous Ti₀.₆Al₀.₄O₁.₃₁N₀.₃₃ and monolayer MoS₂, with two interfaces", "formula": "Al19Mo12Ti29H8N17O65S24", "method": "A stack is periodic, with one perfect trigonal prismatic sheet of 12 formula units between the two faces of a film of the insulator. The film was melted and quenched alone by the learned potential PET-MAD, with every mass set to 25 u, and four hydrogens on each face, which extra anions balance (two H₂O in an oxide). Restraints kept it within 21 Å, the anions apart, and each hydrogen on an anion near its face. That potential, with D3's dispersion, laid the sheet on the film and set the stack's height. Then r²SCAN+rVV10 relaxed its atoms for up to about eight steps at Γ, and r²SCAN at one other k-point lined up the sheet and the film's middle by the potentials at their atoms. The insulator's edges are medians over 6 cells of the glass alone, which PET-MAD quenched and r²SCAN relaxed. They are from PBE0 with 1/ε∞ of exact exchange, in one snapshot of PET-MAD's zero-point and 300 K vibrations. The sheet is cut from the 2H crystal, as r²SCAN+rVV10 relaxes that. Its edges are the free sheet's in HSE06, each moved as spin–orbit coupling moves r²SCAN's. The code is our DFT code, but for the crystal, the spin–orbit shifts and the glass's ε∞, which are VASP's.", "check_against_measurements": {"summary": "This method failed its check, against 20 barriers for holes by photoemission on MoS₂ and WS₂ of one or more layers. A change of insulator was 1.31 eV off (root mean square), where 0.5 was allowed and predicting no change gives 1.28. The values were 1.0 eV off, and the worst, one each of TiO₂ and ZnO, 2.5 eV. Three changes of channel on silica were 0.95 eV off, against 0.57. Six conduction edges by internal photoemission were from 0.4 eV too low to 1.4 eV too high. These figures are from before hydrogen was tethered to the anions in the melt. The channel's gap, which the barrier for electrons subtracts, is unchecked, as are the density, the permittivity and the bonds.", "properties": {}}, "caveats": ["The barriers rest on the dipoles of the film's faces, which the potential and the assumed amount of hydrogen set, and the standard errors leave that out. The potential feels no long-range field, and nothing keeps a film unpolarised. So a stack's barriers are for the film's middle, between faces whose own can differ by 2 eV. An insulator that is grown on a sheet may meet it quite differently, and its screening of the sheet's gap isn't included.", "A stack has a gap if r²SCAN gives it over 0.3 eV at its one k-point. The others are averaged in, and the mean is unsound if they are the majority.", "By our own rule, a cell is partly crystallised if its cations' strongest Bragg peak is over half a perfect crystal's. Glassy ones have 0.15 to 0.4 of it, and some lie between.", "The hybrid's gaps of these glasses can miss those of real films by about 2 eV either way. Silica's is 9.9 eV against a measured 8.9 (Afanas'ev and Stesmans, 2000).", "The quick quench leaves defects in some films, such as molecules of water, or silicon with under four anions."], "against_photoemission": "This very pair wasn't compared. In the check's TiO₂ on monolayer MoS₂, the barrier for holes is within 0.1 eV of one group's measured value. In the check's TiO₂ on multilayer MoS₂, the barrier for holes is 2.49 eV above one group's measured value. Those two groups' measurements conflict by about 2.5 eV, once the calculated change with thickness is allowed for. Nitrogen moves the valence edge, and this design may miss by another amount.", "this_stack": {"electron_barrier_ev": 0.741, "hole_barrier_ev": 1.279, "r2scan_gap_at_one_k_point_ev": 1.534}, "mean_of_all_stacks": {"electron_barrier_ev": 0.739, "hole_barrier_ev": 1.278, "percent_with_a_gap": 100.0}, "partly_crystallised": false, "strongest_bragg_peak_of_the_cations": 0.202, "closest_pair_across_without_hydrogen": {"atoms": "S–O", "angstrom": 2.64}, "hydrogens_on_no_anion": 0, "oxygens_with_two_or_more_hydrogens": 1, "quench_ps": 14.7, "structure_from_learned_potential": {"lattice_angstrom": [[11.0, 0.0, 0.0], [-5.5, 9.526, 0.0], [0.0, 0.0, 25.075]], "sites_fractional": [["Mo", 0.183, 0.673, 0.0659], ["S", 0.852, 0.3405, 0.0024], ["S", 0.8519, 0.3423, 0.1268], ["Mo", 0.3509, 0.0077, 0.0658], ["S", 0.0195, 0.6749, 0.0025], ["S", 0.0163, 0.6734, 0.1272], ["Mo", 0.1848, 0.175, 0.0651], ["S", 0.8532, 0.8426, 0.0028], ["S", 0.8502, 0.84, 0.1268], ["Mo", 0.3511, 0.5071, 0.0647], ["S", 0.0187, 0.1748, 0.0029], ["S", 0.0187, 0.175, 0.1275], ["Mo", 0.5172, 0.8404, 0.0653], ["S", 0.1843, 0.5077, 0.0032], ["S", 0.185, 0.5066, 0.1273], ["Mo", 0.5169, 0.3401, 0.0637], ["S", 0.1852, 0.0077, 0.0033], ["S", 0.1837, 0.008, 0.1275], ["Mo", 0.6847, 0.6759, 0.0635], ["S", 0.3503, 0.3408, 0.0024], ["S", 0.3521, 0.3419, 0.1266], ["Mo", 0.8539, 0.0085, 0.0655], ["S", 0.5165, 0.6749, 0.0024], ["S", 0.5184, 0.6738, 0.1264], ["Mo", 0.6856, 0.1762, 0.065], ["S", 0.3483, 0.8398, 0.005], ["S", 0.3511, 0.841, 0.1279], ["Mo", 0.8539, 0.5079, 0.0639], ["S", 0.5173, 0.1722, 0.0026], ["S", 0.5186, 0.1765, 0.1269], ["Mo", 0.0177, 0.8402, 0.0651], ["S", 0.6858, 0.5078, 0.002], ["S", 0.6865, 0.5096, 0.1232], ["Mo", 0.0181, 0.3408, 0.0652], ["S", 0.6876, 0.0093, 0.0045], ["S", 0.6856, 0.0089, 0.127], ["Ti", 0.0601, 0.0016, 0.7464], ["O", 0.7958, 0.94, 0.8892], ["O", 0.8887, 0.1078, 0.547], ["Al", 0.3534, 0.4829, 0.561], ["O", 0.9934, 0.3366, 0.6854], ["Ti", 0.023, 0.9659, 0.6197], ["O", 0.0499, 0.8139, 0.4915], ["O", 0.5238, 0.0822, 0.4019], ["Ti", 0.6061, 0.4464, 0.6302], ["O", 0.9442, 0.4984, 0.8615], ["Ti", 0.4068, 0.8735, 0.8576], ["O", 0.7925, 0.1156, 0.4472], ["O", 0.6448, 0.4087, 0.4532], ["Al", 0.7194, 0.4104, 0.5153], ["Ti", 0.4353, 0.4151, 0.8237], ["O", 0.7217, 0.1706, 0.8789], ["O", 0.2953, 0.3199, 0.5293], ["O", 0.8221, 0.5984, 0.5381], ["O", 0.1839, 0.4883, 0.7934], ["Ti", 0.3922, 0.1346, 0.789], ["O", 0.5735, 0.3444, 0.69], ["Ti", 0.6714, 0.3584, 0.7536], ["O", 0.0212, 0.5347, 0.6039], ["Ti", 0.1725, 0.7753, 0.4603], ["N", 0.6068, 0.8643, 0.4184], ["Ti", 0.0803, 0.1831, 0.5176], ["Ti", 0.3772, 0.2068, 0.5536], ["Al", 0.5022, 0.6555, 0.6592], ["Al", 0.8691, 0.3157, 0.8509], ["O", 0.0151, 0.8081, 0.7176], ["Al", 0.0672, 0.48, 0.5398], ["Al", 0.8444, 0.221, 0.5068], ["O", 0.5186, 0.8083, 0.7068], ["O", 0.8478, 0.7118, 0.8674], ["Ti", 0.1725, 0.7947, 0.7377], ["O", 0.8309, 0.9239, 0.361], ["Al", 0.1551, 0.1587, 0.2707], ["Al", 0.4982, 0.2766, 0.2768], ["O", 0.3328, 0.905, 0.3186], ["N", 0.3569, 0.2509, 0.4081], ["O", 0.8772, 0.3961, 0.5193], ["N", 0.5818, 0.1708, 0.282], ["O", 0.2876, 0.2521, 0.7829], ["Ti", 0.5753, 0.7039, 0.4589], ["N", 0.5445, 0.3281, 0.8079], ["Ti", 0.1242, 0.4947, 0.6573], ["N", 0.08, 0.8305, 0.6144], ["O", 0.3897, 0.1127, 0.4997], ["O", 0.0539, 0.3309, 0.5023], ["Ti", 0.8243, 0.9631, 0.4285], ["Al", 0.6051, 0.5579, 0.2852], ["O", 0.7282, 0.0559, 0.7246], ["Al", 0.1723, 0.1145, 0.3983], ["Al", 0.2669, 0.9004, 0.6217], ["Al", 0.1773, 0.8434, 0.3528], ["Al", 0.8958, 0.6128, 0.8279], ["O", 0.3549, 0.842, 0.5806], ["O", 0.3289, 0.8985, 0.6875], ["O", 0.5991, 0.9145, 0.3119], ["O", 0.5074, 0.8924, 0.9161], ["N", 0.6239, 0.0404, 0.627], ["O", 0.4236, 0.6257, 0.5154], ["O", 0.14, 0.0975, 0.5707], ["O", 0.4687, 0.5036, 0.6164], ["O", 0.6455, 0.677, 0.7008], ["Al", 0.6742, 0.9929, 0.8902], ["Al", 0.3917, 0.112, 0.4293], ["O", 0.0925, 0.0881, 0.3371], ["O", 0.312, 0.7584, 0.7883], ["Ti", 0.8801, 0.8828, 0.8444], ["N", 0.4836, 0.6217, 0.2963], ["Ti", 0.5287, 0.4165, 0.4021], ["O", 0.22, 0.9731, 0.4071], ["O", 0.7457, 0.7286, 0.2968], ["Al", 0.8888, 0.2193, 0.7368], ["Ti", 0.9375, 0.6444, 0.6006], ["Ti", 0.744, 0.9297, 0.5926], ["O", 0.5904, 0.4367, 0.2347], ["O", 0.114, 0.073, 0.682], ["N", 0.5724, 0.3406, 0.5679], ["O", 0.3805, 0.0781, 0.6036], ["O", 0.2191, 0.9849, 0.7638], ["O", 0.0138, 0.2916, 0.8694], ["O", 0.5912, 0.9452, 0.8222], ["O", 0.3723, 0.8692, 0.4686], ["O", 0.5869, 0.7719, 0.6063], ["N", 0.0743, 0.0374, 0.8405], ["O", 0.3246, 0.1919, 0.2649], ["O", 0.0728, 0.7167, 0.806], ["Ti", 0.6125, 0.7674, 0.3401], ["Ti", 0.5284, 0.0408, 0.5686], ["O", 0.032, 0.8123, 0.3174], ["O", 0.4588, 0.5721, 0.7868], ["O", 0.8709, 0.8616, 0.568], ["N", 0.5415, 0.5955, 0.4018], ["Ti", 0.5381, 0.9868, 0.6931], ["O", 0.0472, 0.0921, 0.4518], ["O", 0.1805, 0.6422, 0.5085], ["Al", 0.8823, 0.7703, 0.5109], ["O", 0.0066, 0.9988, 0.2447], ["Ti", 0.8152, 0.6775, 0.7166], ["O", 0.3205, 0.5572, 0.6854], ["O", 0.1291, 0.6305, 0.7039], ["N", 0.772, 0.7998, 0.4673], ["O", 0.5306, 0.1164, 0.7473], ["Ti", 0.1376, 0.2346, 0.8254], ["O", 0.5718, 0.4134, 0.3288], ["O", 0.2888, 0.3571, 0.8699], ["O", 0.1993, 0.4735, 0.5882], ["O", 0.2486, 0.7003, 0.888], ["Ti", 0.5149, 0.0143, 0.3261], ["N", 0.8516, 0.8696, 0.7678], ["N", 0.4215, 0.048, 0.8447], ["O", 0.57, 0.9098, 0.526], ["O", 0.1291, 0.7015, 0.3968], ["Al", 0.3744, 0.7594, 0.5236], ["O", 0.5712, 0.5394, 0.8849], ["N", 0.7983, 0.5819, 0.6503], ["Ti", 0.34, 0.6165, 0.7562], ["Ti", 0.5851, 0.998, 0.4554], ["O", 0.6554, 0.1617, 0.5159], ["N", 0.8424, 0.9478, 0.6564], ["Ti", 0.9378, 0.8983, 0.3033], ["N", 0.7909, 0.5509, 0.7678], ["O", 0.0068, 0.1734, 0.7687], ["N", 0.7944, 0.2802, 0.7828], ["Ti", 0.7316, 0.8852, 0.7165], ["Ti", 0.1434, 0.6061, 0.8356], ["Al", 0.6231, 0.1195, 0.8118], ["O", 0.1381, 0.3014, 0.2521], ["H", 0.2214, 0.382, 0.2392], ["H", 0.6858, 0.2178, 0.2731], ["H", 0.3784, 0.5652, 0.3017], ["H", 0.6013, 0.4482, 0.1965], ["H", 0.1483, 0.0195, 0.8575], ["H", 0.5358, 0.5713, 0.9139], ["H", 0.6738, 0.6052, 0.8816], ["H", 0.0435, 0.3072, 0.9062]]}, "structure_after_r2scan": {"lattice_angstrom": [[11.0, 0.0, 0.0], [-5.5, 9.526, 0.0], [0.0, 0.0, 25.075]], "sites_fractional": [["Mo", 0.1987, 0.6744, 0.0665], ["S", 0.8675, 0.3419, 0.0025], ["S", 0.8667, 0.3422, 0.1272], ["Mo", 0.366, 0.0087, 0.0662], ["S", 0.035, 0.6762, 0.0028], ["S", 0.0316, 0.6745, 0.128], ["Mo", 0.1995, 0.1751, 0.065], ["S", 0.8686, 0.8429, 0.0023], ["S", 0.865, 0.8409, 0.1272], ["Mo", 0.3663, 0.5081, 0.0647], ["S", 0.0338, 0.1755, 0.0024], ["S", 0.0328, 0.1742, 0.1276], ["Mo", 0.5321, 0.842, 0.0651], ["S", 0.199, 0.5086, 0.0031], ["S", 0.2001, 0.5067, 0.1279], ["Mo", 0.5325, 0.3412, 0.0641], ["S", 0.2001, 0.0081, 0.0031], ["S", 0.1987, 0.0088, 0.1281], ["Mo", 0.7001, 0.6763, 0.0637], ["S", 0.3656, 0.3412, 0.0022], ["S", 0.3664, 0.3417, 0.127], ["Mo", 0.8677, 0.0088, 0.0649], ["S", 0.5318, 0.6758, 0.0021], ["S", 0.5337, 0.6752, 0.1267], ["Mo", 0.7, 0.1762, 0.0649], ["S", 0.3619, 0.8404, 0.0053], ["S", 0.3668, 0.8419, 0.1287], ["Mo", 0.868, 0.5089, 0.0644], ["S", 0.5316, 0.1732, 0.0025], ["S", 0.534, 0.1772, 0.1276], ["Mo", 0.0329, 0.8416, 0.0654], ["S", 0.7009, 0.5084, 0.0017], ["S", 0.7009, 0.5098, 0.1248], ["Mo", 0.0332, 0.341, 0.0653], ["S", 0.7014, 0.0099, 0.0034], ["S", 0.7003, 0.0091, 0.1272], ["Ti", 0.0568, 0.9959, 0.7454], ["O", 0.7963, 0.9457, 0.8876], ["O", 0.8841, 0.0926, 0.5423], ["Al", 0.3457, 0.4805, 0.5611], ["O", 0.9867, 0.3358, 0.6841], ["Ti", 0.0237, 0.9628, 0.619], ["O", 0.0255, 0.7911, 0.4831], ["O", 0.5201, 0.0851, 0.4018], ["Ti", 0.6025, 0.4456, 0.6305], ["O", 0.9414, 0.4982, 0.8613], ["Ti", 0.4057, 0.8714, 0.8583], ["O", 0.7871, 0.1144, 0.4465], ["O", 0.637, 0.3846, 0.4537], ["Al", 0.7066, 0.3826, 0.5167], ["Ti", 0.4305, 0.4151, 0.8231], ["O", 0.7174, 0.1728, 0.879], ["O", 0.29, 0.3175, 0.5299], ["O", 0.8031, 0.5774, 0.5364], ["O", 0.1802, 0.4871, 0.793], ["Ti", 0.3882, 0.133, 0.7906], ["O", 0.565, 0.3456, 0.6912], ["Ti", 0.667, 0.3598, 0.7535], ["O", 0.0204, 0.5426, 0.6031], ["Ti", 0.1643, 0.7681, 0.4559], ["N", 0.6008, 0.8656, 0.4146], ["Ti", 0.0815, 0.1816, 0.5157], ["Ti", 0.3682, 0.2004, 0.5548], ["Al", 0.4983, 0.6556, 0.6573], ["Al", 0.8665, 0.3158, 0.851], ["O", 0.0104, 0.804, 0.7206], ["Al", 0.0625, 0.4789, 0.5398], ["Al", 0.842, 0.2156, 0.5072], ["O", 0.5195, 0.8073, 0.7038], ["O", 0.8443, 0.7151, 0.8656], ["Ti", 0.1714, 0.7932, 0.7392], ["O", 0.8357, 0.9144, 0.3677], ["Al", 0.1507, 0.1617, 0.2696], ["Al", 0.4955, 0.293, 0.2774], ["O", 0.3398, 0.9127, 0.3163], ["N", 0.3493, 0.2462, 0.4101], ["O", 0.8752, 0.3888, 0.5219], ["N", 0.5843, 0.1917, 0.2831], ["O", 0.286, 0.2514, 0.7829], ["Ti", 0.5601, 0.7044, 0.4603], ["N", 0.5417, 0.3272, 0.8086], ["Ti", 0.1169, 0.4949, 0.6564], ["N", 0.0785, 0.8263, 0.6182], ["O", 0.3856, 0.1075, 0.5012], ["O", 0.0498, 0.3262, 0.5027], ["Ti", 0.825, 0.9658, 0.4336], ["Al", 0.5969, 0.5727, 0.2912], ["O", 0.73, 0.0551, 0.7217], ["Al", 0.1673, 0.1113, 0.3968], ["Al", 0.2647, 0.8952, 0.6239], ["Al", 0.1809, 0.8451, 0.349], ["Al", 0.8946, 0.6141, 0.8283], ["O", 0.3501, 0.8397, 0.5806], ["O", 0.3268, 0.8943, 0.6894], ["O", 0.6269, 0.9533, 0.3093], ["O", 0.5075, 0.8896, 0.9162], ["N", 0.607, 0.0514, 0.6291], ["O", 0.4111, 0.6242, 0.516], ["O", 0.1341, 0.0892, 0.5674], ["O", 0.4639, 0.5024, 0.6151], ["O", 0.6445, 0.6746, 0.6967], ["Al", 0.6729, 0.996, 0.8904], ["Al", 0.3846, 0.1071, 0.4306], ["O", 0.0879, 0.0898, 0.3359], ["O", 0.3104, 0.757, 0.7884], ["Ti", 0.8715, 0.8824, 0.8412], ["N", 0.4843, 0.6448, 0.3068], ["Ti", 0.5257, 0.4076, 0.4058], ["O", 0.2152, 0.9691, 0.4053], ["O", 0.7439, 0.7431, 0.2952], ["Al", 0.8843, 0.2199, 0.7361], ["Ti", 0.9297, 0.6475, 0.5979], ["Ti", 0.7474, 0.9027, 0.5794], ["O", 0.576, 0.4576, 0.2372], ["O", 0.1103, 0.0692, 0.6815], ["N", 0.5632, 0.3299, 0.5708], ["O", 0.3666, 0.0718, 0.6043], ["O", 0.2193, 0.9843, 0.7627], ["O", 0.0087, 0.2872, 0.869], ["O", 0.589, 0.948, 0.8224], ["O", 0.3643, 0.8675, 0.4669], ["O", 0.5844, 0.7691, 0.6031], ["N", 0.0681, 0.0327, 0.8359], ["O", 0.3216, 0.1988, 0.2665], ["O", 0.0725, 0.717, 0.8077], ["Ti", 0.6272, 0.8041, 0.3412], ["Ti", 0.5197, 0.0413, 0.5685], ["O", 0.0332, 0.8133, 0.3147], ["O", 0.4535, 0.5683, 0.7836], ["O", 0.8733, 0.8263, 0.5704], ["N", 0.5442, 0.5874, 0.4132], ["Ti", 0.5353, 0.9881, 0.6945], ["O", 0.0413, 0.0868, 0.4502], ["O", 0.1723, 0.6397, 0.5065], ["Al", 0.8617, 0.7447, 0.5067], ["O", 0.0057, 0.0006, 0.244], ["Ti", 0.8123, 0.6752, 0.7157], ["O", 0.3153, 0.5578, 0.6832], ["O", 0.1258, 0.6278, 0.7057], ["N", 0.7563, 0.8129, 0.4804], ["O", 0.5279, 0.1179, 0.749], ["Ti", 0.1329, 0.2324, 0.8236], ["O", 0.5645, 0.4233, 0.3312], ["O", 0.2838, 0.3574, 0.8688], ["O", 0.1913, 0.4701, 0.5878], ["O", 0.249, 0.6987, 0.8882], ["Ti", 0.521, 0.0315, 0.3247], ["N", 0.8458, 0.8723, 0.7638], ["N", 0.4164, 0.0446, 0.8457], ["O", 0.5627, 0.911, 0.5237], ["O", 0.1365, 0.7006, 0.3915], ["Al", 0.3638, 0.7594, 0.5227], ["O", 0.5653, 0.543, 0.8842], ["N", 0.7974, 0.5767, 0.6504], ["Ti", 0.334, 0.6146, 0.7544], ["Ti", 0.5798, 0.999, 0.4538], ["O", 0.6547, 0.1674, 0.516], ["N", 0.8397, 0.9455, 0.6473], ["Ti", 0.9384, 0.9002, 0.3026], ["N", 0.787, 0.5514, 0.7685], ["O", 0.0043, 0.1775, 0.7682], ["N", 0.7907, 0.2797, 0.7827], ["Ti", 0.7316, 0.8863, 0.7086], ["Ti", 0.1411, 0.6037, 0.8362], ["Al", 0.6205, 0.122, 0.8126], ["O", 0.1275, 0.2988, 0.2488], ["H", 0.2063, 0.3922, 0.2504], ["H", 0.69, 0.238, 0.277], ["H", 0.3852, 0.5915, 0.3216], ["H", 0.6038, 0.4767, 0.2002], ["H", 0.1379, 0.0111, 0.8546], ["H", 0.5297, 0.57, 0.9147], ["H", 0.6681, 0.6065, 0.8822], ["H", 0.0383, 0.2996, 0.9059]]}, "definitions": "The barrier for holes is the channel's valence edge less the insulator's, and that for electrons is the insulator's conduction edge less the channel's. By our own rule, the glass's valence edge passes over one filled level for every 20 anions, which in oxides usually puts it 0.2 to 0.7 eV under the highest, and with nitrogen can put it further. Its conduction edge passes over up to as many empty levels that are spread over fewer than ten atoms.", "run_times": ["r²SCAN and HSE06 on the channel in our DFT code, 2 runs (3 to 12 atoms): 8 to 30 s each on 16 vCPUs (AMD EPYC, Intel Xeon).", "melt, quench and vibrations of the glass with PET-MAD, 6 runs (113 atoms): 2,168 to 2,522 s each on 4 vCPUs (AMD EPYC).", "r²SCAN relaxation of the glass in our DFT code, 6 runs (113 atoms): 167 to 405 s each on 16 vCPUs (AMD EPYC).", "levels of the glass in our DFT code, once with HSE06 and twice with dielectric-dependent PBE0, 6 runs (113 atoms): 257 to 514 s each on 16 vCPUs (AMD EPYC).", "melt and quench of the film with PET-MAD, 16 runs (138 atoms): 1,453 to 4,272 s each on 4 vCPUs (AMD EPYC, Intel Xeon).", "relaxation of the sheet on the film with PET-MAD and D3, 16 runs (174 atoms): 277 to 660 s each on 4 vCPUs (AMD EPYC, Intel Xeon).", "r²SCAN+rVV10 relaxation of the stack in our DFT code, 16 runs (174 atoms): 69 to 223 s each on 16 vCPUs (AMD EPYC, Intel Xeon)."]}